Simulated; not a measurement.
{"series": "on Si(100)-(2×1), with one H on each dimer atom: CoL₂ binds at Si–H and loses L as HL", "what_changes": "the ligand L", "about": "These values are gathered from the members' own records, and the series may have further members that aren't given here. A pair of members is compared in the methods that have both. The methods disagree on it if two put it in opposite orders, each by more than any stated margin, and it's otherwise too close to tell if one is within that margin. Signs are counted likewise. A percentage is null where the mean size is within the margin. Agreement between methods doesn't show that they're right.", "quantities": [{"quantity": "the barrier from the lowest earlier minimum on the surface to the saddle, in eV", "methods_and_checks": [{"for": ["Cp"], "about": "Plane-wave PAW DFT on slabs in the DFT code, with no zero-point terms. A learned potential proposed the structures, r²SCAN+rVV10 converged them, and any other method is a single point on those. This sort of step hasn't been checked against measurements. Where 17 of our saddles' energies from the gas were set against experiments, mostly for small molecules on silicon and metals, r²SCAN+rVV10 was off by 0.38 eV on average (70% of their mean size), and too low in 16. On the same structures the error was 0.30 eV (55%) in rev-vdW-DF2, 0.28 eV (51%) in RPBE. RPBE has no dispersion term, so can put a state that dispersion binds, as it does a large adsorbed molecule, far too high. The methods' agreement is therefore also counted without it. A value “on a cluster” is a hybrid's on the slab, corrected to the named method on a cluster that is cut from it, and so isn't independent of that hybrid's."}, {"for": ["iPr-amd"], "about": "Plane-wave PAW DFT on slabs in the DFT code, with no zero-point terms. A learned potential proposed the structures, r²SCAN+rVV10 converged them, and any other method is a single point on those. This sort of step hasn't been checked against measurements. Where 17 of our saddles' energies from the gas were set against experiments, mostly for small molecules on silicon and metals, r²SCAN+rVV10 was off by 0.38 eV on average (70% of their mean size), and too low in 16. On the same structures the error was 0.30 eV (55%) in rev-vdW-DF2, 0.28 eV (51%) in RPBE. RPBE has no dispersion term, so can put a state that dispersion binds, as it does a large adsorbed molecule, far too high. The methods' agreement is therefore also counted without it."}], "members": [{"member": "Cp", "note": "Its own record lists a doubt. Its largest rise ends at a product far above its lowest.", "HSE06-D3(BJ)": 1.19, "rev-vdW-DF2": 1.41, "RPBE": 1.52}, {"member": "iPr-amd", "note": "Its own record lists a doubt.", "r²SCAN+rVV10": 0.62, "HSE06-D3(BJ)": 0.69, "rev-vdW-DF2": 0.65, "RPBE": 2.19}]}, {"quantity": "the largest rise on the whole way from the reactants to the products, any desorption included, in eV", "methods_and_checks": [{"for": ["Cp"], "about": "Plane-wave PAW DFT on slabs in the DFT code, with no zero-point terms. A learned potential proposed the structures, r²SCAN+rVV10 converged them, and any other method is a single point on those. This sort of step hasn't been checked against measurements. Where 17 of our saddles' energies from the gas were set against experiments, mostly for small molecules on silicon and metals, r²SCAN+rVV10 was off by 0.38 eV on average (70% of their mean size), and too low in 16. On the same structures the error was 0.30 eV (55%) in rev-vdW-DF2, 0.28 eV (51%) in RPBE. RPBE has no dispersion term, so can put a state that dispersion binds, as it does a large adsorbed molecule, far too high. The methods' agreement is therefore also counted without it. A value “on a cluster” is a hybrid's on the slab, corrected to the named method on a cluster that is cut from it, and so isn't independent of that hybrid's."}, {"for": ["iPr-amd"], "about": "Plane-wave PAW DFT on slabs in the DFT code, with no zero-point terms. A learned potential proposed the structures, r²SCAN+rVV10 converged them, and any other method is a single point on those. This sort of step hasn't been checked against measurements. Where 17 of our saddles' energies from the gas were set against experiments, mostly for small molecules on silicon and metals, r²SCAN+rVV10 was off by 0.38 eV on average (70% of their mean size), and too low in 16. On the same structures the error was 0.30 eV (55%) in rev-vdW-DF2, 0.28 eV (51%) in RPBE. RPBE has no dispersion term, so can put a state that dispersion binds, as it does a large adsorbed molecule, far too high. The methods' agreement is therefore also counted without it."}], "members": [{"member": "Cp", "note": "Its own record lists a doubt. Its largest rise ends at a product far above its lowest.", "r²SCAN+rVV10": 1.63, "HSE06-D3(BJ)": 1.19, "rev-vdW-DF2": 2.05, "RPBE": 1.79}, {"member": "iPr-amd", "note": "Its own record lists a doubt.", "r²SCAN+rVV10": 1.57, "HSE06-D3(BJ)": 1.62, "rev-vdW-DF2": 1.38, "RPBE": 2.86}], "agreement": {"margin": 0.03, "all methods but RPBE": {"on_each_member's_sign": {"agree": 2, "disagree": 0}, "on_each_pair's_order": {"agree": 0, "disagree": 1}}, "all methods": {"on_each_member's_sign": {"agree": 2, "disagree": 0}, "on_each_pair's_order": {"agree": 0, "disagree": 1}}, "HSE06-D3(BJ) against r²SCAN+rVV10": {"on_each_member's_sign": {"agree": 2, "disagree": 0}, "on_each_pair's_order": {"agree": 0, "disagree": 1}, "mean_difference": -0.195, "mean_absolute_difference_as_percent_of_the_mean_size": 15.3, "mean_absolute_difference_in_changes_between_members_as_percent_of_their_mean_size": 816.7}, "rev-vdW-DF2 against r²SCAN+rVV10": {"on_each_member's_sign": {"agree": 2, "disagree": 0}, "on_each_pair's_order": {"agree": 1, "disagree": 0}, "mean_difference": 0.115, "mean_absolute_difference_as_percent_of_the_mean_size": 19.1, "mean_absolute_difference_in_changes_between_members_as_percent_of_their_mean_size": 1016.7}, "RPBE against r²SCAN+rVV10": {"on_each_member's_sign": {"agree": 2, "disagree": 0}, "on_each_pair's_order": {"agree": 0, "disagree": 1}, "mean_difference": 0.725, "mean_absolute_difference_as_percent_of_the_mean_size": 45.3, "mean_absolute_difference_in_changes_between_members_as_percent_of_their_mean_size": 1883.3}}}, {"quantity": "the saddle's energy from the gas, in eV", "methods_and_checks": [{"for": ["Cp"], "about": "Plane-wave PAW DFT on slabs in the DFT code, with no zero-point terms. A learned potential proposed the structures, r²SCAN+rVV10 converged them, and any other method is a single point on those. This sort of step hasn't been checked against measurements. Where 17 of our saddles' energies from the gas were set against experiments, mostly for small molecules on silicon and metals, r²SCAN+rVV10 was off by 0.38 eV on average (70% of their mean size), and too low in 16. On the same structures the error was 0.30 eV (55%) in rev-vdW-DF2, 0.28 eV (51%) in RPBE. RPBE has no dispersion term, so can put a state that dispersion binds, as it does a large adsorbed molecule, far too high. The methods' agreement is therefore also counted without it. A value “on a cluster” is a hybrid's on the slab, corrected to the named method on a cluster that is cut from it, and so isn't independent of that hybrid's."}, {"for": ["iPr-amd"], "about": "Plane-wave PAW DFT on slabs in the DFT code, with no zero-point terms. A learned potential proposed the structures, r²SCAN+rVV10 converged them, and any other method is a single point on those. This sort of step hasn't been checked against measurements. Where 17 of our saddles' energies from the gas were set against experiments, mostly for small molecules on silicon and metals, r²SCAN+rVV10 was off by 0.38 eV on average (70% of their mean size), and too low in 16. On the same structures the error was 0.30 eV (55%) in rev-vdW-DF2, 0.28 eV (51%) in RPBE. RPBE has no dispersion term, so can put a state that dispersion binds, as it does a large adsorbed molecule, far too high. The methods' agreement is therefore also counted without it."}], "members": [{"member": "Cp", "note": "Its own record lists a doubt. Its largest rise ends at a product far above its lowest.", "HSE06-D3(BJ)": 0.6, "rev-vdW-DF2": 0.85, "RPBE": 1.79}, {"member": "iPr-amd", "note": "Its own record lists a doubt.", "r²SCAN+rVV10": -0.19, "HSE06-D3(BJ)": -0.29, "rev-vdW-DF2": -0.15, "RPBE": 2.86}]}, {"quantity": "the adsorption energy, in eV", "methods_and_checks": [{"for": ["Cp"], "about": "Plane-wave PAW DFT on slabs in the DFT code, with no zero-point terms. A learned potential proposed the structures, r²SCAN+rVV10 converged them, and any other method is a single point on those. This sort of step hasn't been checked against measurements. Where 17 of our saddles' energies from the gas were set against experiments, mostly for small molecules on silicon and metals, r²SCAN+rVV10 was off by 0.38 eV on average (70% of their mean size), and too low in 16. On the same structures the error was 0.30 eV (55%) in rev-vdW-DF2, 0.28 eV (51%) in RPBE. RPBE has no dispersion term, so can put a state that dispersion binds, as it does a large adsorbed molecule, far too high. The methods' agreement is therefore also counted without it. A value “on a cluster” is a hybrid's on the slab, corrected to the named method on a cluster that is cut from it, and so isn't independent of that hybrid's."}, {"for": ["iPr-amd"], "about": "Plane-wave PAW DFT on slabs in the DFT code, with no zero-point terms. A learned potential proposed the structures, r²SCAN+rVV10 converged them, and any other method is a single point on those. This sort of step hasn't been checked against measurements. Where 17 of our saddles' energies from the gas were set against experiments, mostly for small molecules on silicon and metals, r²SCAN+rVV10 was off by 0.38 eV on average (70% of their mean size), and too low in 16. On the same structures the error was 0.30 eV (55%) in rev-vdW-DF2, 0.28 eV (51%) in RPBE. RPBE has no dispersion term, so can put a state that dispersion binds, as it does a large adsorbed molecule, far too high. The methods' agreement is therefore also counted without it."}], "members": [{"member": "Cp", "note": "Its own record lists a doubt. Its largest rise ends at a product far above its lowest.", "r²SCAN+rVV10": -0.53, "HSE06-D3(BJ)": -0.6, "rev-vdW-DF2": -0.57, "RPBE": 0.27, "ωB97M-V on a cluster": -0.57}, {"member": "iPr-amd", "note": "Its own record lists a doubt.", "r²SCAN+rVV10": -0.8, "HSE06-D3(BJ)": -0.98, "rev-vdW-DF2": -0.8, "RPBE": 0.67}], "agreement": {"margin": 0.03, "all methods but RPBE and ωB97M-V on a cluster": {"on_each_member's_sign": {"agree": 2, "disagree": 0}, "on_each_pair's_order": {"agree": 1, "disagree": 0}}, "all methods": {"on_each_member's_sign": {"agree": 0, "disagree": 2}, "on_each_pair's_order": {"agree": 0, "disagree": 1}}, "HSE06-D3(BJ) against r²SCAN+rVV10": {"on_each_member's_sign": {"agree": 2, "disagree": 0}, "on_each_pair's_order": {"agree": 1, "disagree": 0}, "mean_difference": -0.125, "mean_absolute_difference_as_percent_of_the_mean_size": 18.8, "mean_absolute_difference_in_changes_between_members_as_percent_of_their_mean_size": 40.7}, "rev-vdW-DF2 against r²SCAN+rVV10": {"on_each_member's_sign": {"agree": 2, "disagree": 0}, "on_each_pair's_order": {"agree": 1, "disagree": 0}, "mean_difference": -0.02, "mean_absolute_difference_as_percent_of_the_mean_size": 3.0, "mean_absolute_difference_in_changes_between_members_as_percent_of_their_mean_size": 14.8}, "RPBE against r²SCAN+rVV10": {"on_each_member's_sign": {"agree": 0, "disagree": 2}, "on_each_pair's_order": {"agree": 0, "disagree": 1}, "mean_difference": 1.14, "mean_absolute_difference_as_percent_of_the_mean_size": 170.7, "mean_absolute_difference_in_changes_between_members_as_percent_of_their_mean_size": 248.1}}}, {"quantity": "the reaction energy, in eV", "methods_and_checks": [{"for": ["Cp"], "about": "Plane-wave PAW DFT on slabs in the DFT code, with no zero-point terms. A learned potential proposed the structures, r²SCAN+rVV10 converged them, and any other method is a single point on those. This sort of step hasn't been checked against measurements. Where 17 of our saddles' energies from the gas were set against experiments, mostly for small molecules on silicon and metals, r²SCAN+rVV10 was off by 0.38 eV on average (70% of their mean size), and too low in 16. On the same structures the error was 0.30 eV (55%) in rev-vdW-DF2, 0.28 eV (51%) in RPBE. RPBE has no dispersion term, so can put a state that dispersion binds, as it does a large adsorbed molecule, far too high. The methods' agreement is therefore also counted without it. A value “on a cluster” is a hybrid's on the slab, corrected to the named method on a cluster that is cut from it, and so isn't independent of that hybrid's."}, {"for": ["iPr-amd"], "about": "Plane-wave PAW DFT on slabs in the DFT code, with no zero-point terms. A learned potential proposed the structures, r²SCAN+rVV10 converged them, and any other method is a single point on those. This sort of step hasn't been checked against measurements. Where 17 of our saddles' energies from the gas were set against experiments, mostly for small molecules on silicon and metals, r²SCAN+rVV10 was off by 0.38 eV on average (70% of their mean size), and too low in 16. On the same structures the error was 0.30 eV (55%) in rev-vdW-DF2, 0.28 eV (51%) in RPBE. RPBE has no dispersion term, so can put a state that dispersion binds, as it does a large adsorbed molecule, far too high. The methods' agreement is therefore also counted without it."}], "members": [{"member": "Cp", "note": "Its own record lists a doubt. In HSE06-D3(BJ) another of its products lies lower. Its largest rise ends at a product far above its lowest.", "r²SCAN+rVV10": 0.48, "HSE06-D3(BJ)": 0.56, "rev-vdW-DF2": 0.34, "RPBE": 0.82}, {"member": "iPr-amd", "note": "Its own record lists a doubt.", "r²SCAN+rVV10": 0.05, "HSE06-D3(BJ)": 0.35, "rev-vdW-DF2": -0.5, "RPBE": 0.18}], "agreement": {"margin": 0.03, "all methods but RPBE": {"on_each_member's_sign": {"agree": 1, "disagree": 1}, "on_each_pair's_order": {"agree": 1, "disagree": 0}}, "all methods": {"on_each_member's_sign": {"agree": 1, "disagree": 1}, "on_each_pair's_order": {"agree": 1, "disagree": 0}}, "HSE06-D3(BJ) against r²SCAN+rVV10": {"on_each_member's_sign": {"agree": 2, "disagree": 0}, "on_each_pair's_order": {"agree": 1, "disagree": 0}, "mean_difference": 0.19, "mean_absolute_difference_as_percent_of_the_mean_size": 71.7, "mean_absolute_difference_in_changes_between_members_as_percent_of_their_mean_size": 51.2}, "rev-vdW-DF2 against r²SCAN+rVV10": {"on_each_member's_sign": {"agree": 1, "disagree": 1}, "on_each_pair's_order": {"agree": 1, "disagree": 0}, "mean_difference": -0.345, "mean_absolute_difference_as_percent_of_the_mean_size": 130.2, "mean_absolute_difference_in_changes_between_members_as_percent_of_their_mean_size": 95.3}, "RPBE against r²SCAN+rVV10": {"on_each_member's_sign": {"agree": 2, "disagree": 0}, "on_each_pair's_order": {"agree": 1, "disagree": 0}, "mean_difference": 0.235, "mean_absolute_difference_as_percent_of_the_mean_size": 88.7, "mean_absolute_difference_in_changes_between_members_as_percent_of_their_mean_size": 48.8}}}]}